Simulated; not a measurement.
{"formula": "Sc3Ni7B2", "space_group": "R-3m", "property": "relaxed structure and formation energy", "method": {"name": "r²SCAN", "program": "dft", "known_error": "On alloys and other crystals with few anions or none in our tests, it missed measured formation enthalpies by 0.05 eV per atom and volumes by 1.5% on average. Its competing phases and elements may have used any of our builds. Put on one zero, their energies agreed within 0.13 meV per atom in nine of ten, but about one magnetic run in fifty ended in another state."}, "notes": ["A learned potential took the relaxation's first steps, and DFT finished it. No distortion of lower symmetry was looked for, except any that an order of spins or orbitals brings, so the crystal may be unstable against one.", "The hull is built from a list of measured and predicted phases of these elements, in the same method. Most of those were relaxed by a learned potential and then loosely by DFT, which in a few left the potential's cell as it was.", "In our tests the cohesive energies of 22 transition metals missed by 0.4 eV per atom on average, and a compound carries its elements' errors in proportion.", "The states at the Fermi level are averaged over about 0.1 eV.", "A label such as Sc1 counts that element's sites, in the structure's order.", "The formation energy is relative to hcp Sc (ferromagnetic in r²SCAN, unlike the real metal; the moments lower that metal by about 40 meV per Sc atom), ferromagnetic fcc Ni and α-rhombohedral B."], "caution": "Some of these results are doubtful; see the notes after them.", "values": {"formation_energy_eV_per_atom": -0.544, "energy_above_hull_meV_per_atom": 7, "cohesive_energy_eV_per_atom": 5.3, "band_gap_eV": 0.0, "states_at_fermi_level_per_eV_per_atom": 0.6, "unenhanced_sommerfeld_coefficient_mJ_per_K2_per_mol_of_atoms": 1.4, "density_g_per_cm3": 6.59, "volume_Å3_per_atom": 11.92, "magnetic_order": "none", "dimensions_of_bonding": 3, "is_polar": false, "nearest_neighbours_Å": {"Ni–B": 2.01, "Ni–Ni": 2.44, "Sc–B": 2.83, "Sc–Ni": 2.83}, "neighbours": {"Sc1": "6 B at 2.83 Å, 12 Ni at 2.83 Å and 2 Sc at 2.97 Å", "Sc2": "12 Ni (6 at 2.87 and 6 at 2.89 Å) and 4 Sc (1 at 2.97 and 3 at 2.98 Å)", "Ni1": "6 Ni at 2.46 Å and 6 Sc at 2.87 Å [icosahedron]", "Ni2": "2 B at 2.01 and 2.02 Å (89° apart), 5 Ni (2 at 2.44, 2 at 2.45 and 1 at 2.46 Å) and 5 Sc (2 at 2.83, 1 at 2.87 and 2 at 2.89 Å) [1 more Ni at 2.86 Å]", "B": "6 Ni (3 at 2.01 and 3 at 2.02 Å) and 3 Sc at 2.83 Å"}, "lowest_mixture_of_other_formulas": [{"formula": "Sc2Ni6B", "space_group": "Fm-3m", "share_of_atoms": 0.75, "formation_energy_eV_per_atom": -0.487, "structure_is_from": "OQMD"}, {"formula": "ScB2", "space_group": "P6/mmm", "share_of_atoms": 0.125, "formation_energy_eV_per_atom": -0.903, "structure_is_from": "the Materials Project"}, {"formula": "ScNi2", "space_group": "Fd-3m", "share_of_atoms": 0.125, "formation_energy_eV_per_atom": -0.488, "structure_is_from": "the Materials Project"}], "energy_above_that_mixture_meV_per_atom": -4}, "structure": {"cell": {"a": 4.894, "c": 20.687}, "sites": [["Sc", "3a", 0, 0, 0], ["Sc", "6c", 0, 0, 0.1437], ["Ni", "3b", 0, 0, 0.5], ["Ni", "18h", 0.1661, 0.8339, 0.4025], ["B", "6c", 0, 0, 0.3328]], "relaxed_in": "r²SCAN", "before_relaxation": {"source": "a calculated one from the Alexandria database", "space_group": "R-3m", "cell": {"a": 4.936, "c": 20.876}, "sites": [["Sc", "3a", 0, 0, 0], ["Sc", "6c", 0, 0, 0.1439], ["Ni", "3b", 0, 0, 0.5], ["Ni", "18h", 0.1663, 0.8337, 0.4024], ["B", "6c", 0, 0, 0.3328]]}}, "notes_on_the_results": {"notes": ["The crystal lies 7 meV per atom above another structure of this formula, one built by analogy with a form of Lu₃Ni₇B₂, in space group P6_3/mmc. That structure has a formation energy of −0.551 eV per atom and 11.9 Å³ per atom, and is listed with 24 atoms in its primitive cell. On its own mesh of k-points, that structure's gap is zero in r²SCAN.", "No lower state came from starting with parallel or opposed spins."]}, "run_times": {"relaxation_and_ground_state": ["The learned potential PET-OMat, first guess at the structure, which DFT may not use (12 atoms): 8 s on 4 vCPUs (Intel Xeon).", "r²SCAN single point, 8 runs (12 atoms): from 8 s (245 k-points, light settings) to 19 s (700 k-points) on 4 vCPUs (AMD EPYC), summing to 1.8 min.", "r²SCAN single point, 3 runs (24 atoms, spin-polarised, light settings): from 11 s (121 k-points) to 68 s (128 k-points) on 16 vCPUs, summing to 1.8 min.", "r²SCAN relaxation (12 atoms, 320 k-points, 5 steps): 11 s on 16 vCPUs (AMD EPYC).", "r²SCAN single point with band energies (12 atoms, 320 k-points, bands at 168 k-points): 21 s on 16 vCPUs (Intel Xeon).", "Together these used 44 vCPU-minutes."]}}